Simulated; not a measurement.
{"formula": "NpPS4", "space_group": "I4_1/acd", "property": "phonon spectrum", "method": {"name": "harmonic phonons by finite displacements in r²SCAN", "program": "The DFT code for the forces and phonopy 4.13 for the interpolation, with our own scripts for the force constants and sums", "known_error": "In our tests of r²SCAN on magnetic insulators, mostly with a U, the highest optical frequency at Γ, without any longitudinal shift, was typically 1% from the measured one and at worst 35% (17 crystals), and the entropy, which lacks the spins' part, up to 22% too low (4)."}, "notes": ["The force constants are from frozen waves at 3 distinct wavevectors, on a superlattice that is at least 15 Å across.", "Its magnetic state has less symmetry than its space group, as has any distortion that comes with it, which can split modes, and where it makes two kinds of one named point, the softer is listed.", "The LO–TO splitting is from Born charges and ε∞ found by perturbation theory with PBEsol+U, on the crystal as relaxed in PBEsol+U, with a U of 4 eV on Np, so the longitudinal modes and the highest frequency are less sure than the rest.", "The sums over the modes are given whether or not the crystal survives to each temperature, and leave out anharmonicity, thermal expansion and the spins' part.", "An instability between the calculated wavevectors could be missed, as could a weak one to a uniform strain.", "The Debye temperature is that of a Debye spectrum with the same mean frequency, and can lie far from the usual one, which rests on the sound waves.", "The dispersion's lines are in the reciprocal axes of the conventional cell, and run from Γ up to the wave that doubles the primitive cell. A point with * is interpolated, which is least sure for the lowest branches, and can make a real mode imaginary. At ζ = 0 the longitudinal modes have their shift for that direction. Only the lowest and the highest modes are listed, and … stands for the rest.", "Wavevectors q are in the reciprocal axes of the conventional cell.", "The vibrations are calculated without spin–orbit coupling, which can shift them with such heavy atoms.", "We haven't tested the vibrations of any compound of Np, Pu, Am or Cm against measurement.", "The remaining notes are on the crystal's structure and ground state.", "A partly filled 5f shell has several states in r²SCAN, and a calculation can end in one that is up to 0.1 eV per atom above the lowest, with another gap and another ranking of the magnetic orders.", "The ground state's moments on neptunium are the spins alone, without the orbital moments that spin–orbit coupling brings. The real moments on neptunium, and their order, may be quite different, or they may vanish.", "r²SCAN puts the filled 5f levels of neptunium too high and the empty ones too low, so the real gap may be much wider than r²SCAN's.", "With spin–orbit coupling a gap in r²SCAN is usually too narrow, so it needn't be nearer the real one than the gap without.", "r²SCAN can choose the wrong magnetic order, or give one to a crystal that really has none."], "caution": "The crystal's structure or ground state is in some doubt; see the notes after the results.", "values": {"has_imaginary_modes": false, "highest_frequency_cm-1": 591, "optical_frequencies_at_gamma_cm-1": [42, 42, 48, 48, 50, 51, 51, 52, 56, 56, 56, 59, 59, 59, 74, 74, 76, 77, 79, 79, 81, 88, 88, 92, 95, 96, 100, 100, 100, 101, 101, 111, 111, 114, 115, 115, 115, 117, 117, 122, 122, 122, 128, 138, 138, 138, 139, 143, 143, 149, 151, 152, 152, 155, 155, 160, 163, 166, 166, 168, 169, 169, 169, 172, 173, 178, 182, 182, 184, 185, 186, 190, 190, 191, 196, 202, 206, 241, 243, 243, 244, 244, 245, 245, 250, 250, 253, 253, 255, 256, 263, 266, 268, 271, 273, 275, 275, 278, 278, 284, 286, 287, 287, 287, 295, 295, 298, 302, 306, 418, 419, 422, 422, 422, 424, 424, 425, 551, 552, 552, 554, 554, 557, 559, 559, 560, 560, 563, 567, 567, 567, 568, 569, 571, 571, 575, 576, 576, 585, 589, 591], "frequencies_at_zone_boundary_cm-1": {"q = (0, 0, 1)": [27, 27, 37, 37, 44, 44, 51, 51, 53, 53, 58, 58, 60, 60, 60, 60, 68, 68, 75, 75, 75, 75, 84, 84, 88, 88, 90, 90, 97, 97, 101, 101, 102, 102, 110, 110, 111, 111, 117, 117, 122, 122, 122, 122, 132, 132, 137, 137, 142, 142, 145, 145, 151, 151, 151, 151, 153, 153, 158, 158, 163, 163, 169, 169, 171, 171, 172, 172, 181, 181, 181, 181, 185, 185, 190, 190, 194, 194, 204, 204, 241, 241, 243, 243, 248, 248, 252, 252, 253, 253, 255, 255, 257, 257, 261, 261, 269, 269, 277, 277, 280, 280, 287, 287, 287, 287, 297, 297, 297, 297, 303, 303, 420, 420, 422, 422, 422, 422, 424, 424, 551, 551, 555, 555, 555, 555, 558, 558, 558, 558, 566, 566, 570, 570, 571, 571, 574, 574, 578, 578, 584, 584, 590, 590], "q = (1/2, 1/2, 0)": [38, 38, 43, 43, 48, 48, 48, 48, 50, 50, 52, 52, 60, 60, 60, 60, 61, 61, 74, 74, 76, 76, 80, 80, 90, 90, 95, 95, 98, 98, 102, 102, 103, 103, 106, 106, 109, 109, 112, 112, 120, 120, 126, 126, 134, 134, 136, 136, 143, 143, 144, 144, 152, 152, 154, 154, 158, 158, 162, 162, 163, 163, 165, 165, 167, 167, 171, 171, 176, 176, 177, 177, 194, 194, 195, 195, 196, 196, 197, 197, 243, 243, 247, 247, 251, 251, 251, 251, 252, 252, 253, 253, 255, 255, 260, 260, 271, 271, 277, 277, 279, 279, 283, 283, 292, 292, 295, 295, 300, 300, 304, 304, 420, 420, 422, 422, 423, 423, 424, 424, 552, 552, 553, 553, 558, 558, 559, 559, 562, 562, 565, 565, 568, 568, 571, 571, 578, 578, 578, 578, 581, 581, 584, 584]}, "dispersion_cm-1": {"(ζ, 0, 0)": {"ζ = 0": [0, 0, 0, 42, 42, 48, 48, 50, 51, 51, 52, 56, 56, 56, 59, 59, 59, 74, 74, 76, 77, "…", 576, 579, 585, 589, 591], "ζ = 1/2*": [23, 31, 39, 44, 44, 47, 49, 49, 52, 52, 53, 56, 56, 57, 59, "…", 581, 581, 582, 583, 589], "ζ = 1": [27, 27, 37, 37, 44, 44, 51, 51, 53, 53, 58, 58, 60, 60, 60, 60, 68, 68, 75, 75, 75, 75, 84, 84, 88, 88, 91, 91, 97, 97, "…", 571, 571, 574, 574, 578, 578, 584, 584, 590, 590]}, "(ζ, ζ, 0)": {"ζ = 0": [0, 0, 0, 42, 42, 48, 48, 50, 51, 51, 52, 56, 56, 56, 59, 59, 59, 74, 74, 76, 77, "…", 576, 579, 585, 589, 591], "ζ = 1/4*": [20, 24, 36, 45, 46, 47, 48, 49, 49, 50, 53, 54, 55, 57, 58, "…", 579, 580, 584, 586, 589], "ζ = 1/2": [38, 38, 43, 43, 48, 48, 48, 48, 50, 50, 52, 52, 60, 60, 60, 60, 61, 61, 74, 74, 76, 76, 80, 80, 90, 90, 95, 95, 97, 97, "…", 571, 571, 578, 578, 579, 579, 581, 581, 584, 584]}, "(0, 0, ζ)": {"ζ = 0": [0, 0, 0, 42, 42, 48, 48, 50, 51, 51, 52, 56, 56, 57, 59, 59, 59, 74, 74, 76, 77, 79, 79, 81, "…", 576, 576, 585, 586, 589, 591], "ζ = 1/2*": [18, 18, 37, 37, 37, 51, 51, 51, 51, 52, 52, 56, 56, 58, 58, 59, 60, 75, 75, 76, 76, 81, 81, "…", 577, 577, 584, 588, 589, 590], "ζ = 1": [27, 27, 37, 37, 44, 44, 51, 51, 53, 53, 58, 58, 60, 60, 60, 60, 68, 68, 75, 75, 75, 75, 84, 84, 88, 88, 91, 91, 97, 97, "…", 571, 571, 574, 574, 578, 578, 584, 584, 590, 590]}}, "density_of_states": {"bin_width_cm-1": 40, "percent_of_modes": [2, 14, 13, 12, 14, 1, 14, 8, 0, 0, 6, 0, 0, 6, 11]}, "mean_frequency_cm-1": 243, "mean_frequency_by_element_cm-1": {"Np": 78, "P": 414, "S": 242}, "debye_temperature_of_the_mean_frequency_K": 467, "widest_gap_cm-1": 126, "branch_groups": [{"branches": 80, "range_cm-1": [0, 206], "kinetic_energy_percent": {"S": 62, "Np": 30}}, {"branches": 32, "range_cm-1": [241, 306], "kinetic_energy_percent": {"S": 90}}, {"branches": 8, "range_cm-1": [418, 425], "kinetic_energy_percent": {"S": 100}}, {"branches": 24, "range_cm-1": [551, 591], "kinetic_energy_percent": {"P": 61, "S": 39}}], "zero_point_energy_meV_per_atom": 45.3, "vibrational_free_energy_meV_per_atom": {"50 K": 45, "100 K": 41, "200 K": 24, "298 K": -2, "600 K": -122, "1000 K": -339}, "vibrational_entropy_J_per_K_mol_atoms": {"50 K": 3.8, "100 K": 10.4, "200 K": 21.5, "298 K": 29.6, "600 K": 45.6, "1000 K": 58.0}, "isochoric_heat_capacity_J_per_K_mol_atoms": {"50 K": 6.4, "100 K": 12.8, "200 K": 18.9, "298 K": 21.5, "600 K": 23.9, "1000 K": 24.6}, "isochoric_specific_heat_at_298_K_J_per_g_K": 0.326, "mean_on_site_force_constant_N_per_m": {"Np": 110, "P": 385, "S": 148}, "rms_displacement_along_one_axis_at_298_K_Å": {"Np": 0.1, "P": 0.098, "S": 0.115}, "rms_displacement_along_one_axis_at_0_K_Å": {"Np": 0.034, "P": 0.047, "S": 0.056}, "rms_displacement_by_axis_at_298_K_Å": {"Np": {"c": 0.094, "perpendicular to c": 0.103}, "P": {"c": 0.089, "perpendicular to c": 0.102}, "S": {"c": 0.111, "perpendicular to c": 0.117}}}, "structure": {"origin_choice": 2, "cell": {"a": 10.973, "c": 19.308}, "sites": [["Np", "8a", 0, 0.25, 0.375], ["Np", "8b", 0, 0.25, 0.125], ["P", "16e", 0.0369, 0, 0.25], ["S", "32g", 0.0666, 0.0026, 0.8376], ["S", "32g", 0.0922, 0.6146, 0.9976]], "relaxed_in": "r²SCAN", "starting_structure": "a measured one from the Crystallography Open Database"}, "ground_state": {"method": "r²SCAN", "program": "dft", "energy_above_hull_meV_per_atom": 0, "magnetic_order": "antiferromagnetic"}, "notes_on_the_results": {"notes": ["The optical frequencies at Γ are without the shift of the longitudinal modes, which takes none above the highest.", "The zone's boundary is listed only where a wave doubles the cell. The softest mode there has 69% of its kinetic energy on Np and 27% on S, and moves the atoms mostly perpendicular to c.", "The forces are those of its calculated antiferromagnetic order at 0 K.", "The remaining notes are on the crystal's structure and ground state.", "In its magnetic order, a distortion shifts atoms by up to 0.04 Å, which is averaged out in the structure that is given.", "The ground state's band edges weren't searched for again with spin–orbit coupling, so its gap with that may be too wide."]}, "run_times": {"this_property": ["r²SCAN single point, 27 runs (48 atoms, 32 k-points, spin-polarised): 8.8 to 39 min each on 32 vCPUs, summing to 10 h.", "r²SCAN single point, 67 runs (spin-polarised): from 23 min (48 atoms, 32 k-points) to 2.9 h (96 atoms, 16 k-points) on 16 vCPUs, summing to 98 h.", "r²SCAN single point, with its SCF unconverged, 14 runs (spin-polarised): from 29 min (48 atoms, 32 k-points) to 2.0 h (96 atoms, 16 k-points) on 16 vCPUs, summing to 12 h.", "PBEsol+U single point, 3 runs (48 atoms, spin-polarised): from 2.0 min to 5.7 min (both of those: 16 k-points) on 16 vCPUs, summing to 10 min.", "PBEsol+U search for the lowest filling of the orbitals (48 atoms, 4 k-points, spin-polarised, light settings): 3.5 min on 4 vCPUs (AMD EPYC).", "PBEsol+U relaxation (48 atoms, 16 k-points, spin-polarised, 8 steps): 12 min on 16 vCPUs (AMD EPYC).", "PBEsol+U single point with band energies, 3 runs (48 atoms, 32 k-points, spin-polarised): from 3.0 min (bands at 15 k-points) to 7.6 min (bands at 43 k-points) on 16 vCPUs (AMD EPYC), summing to 15 min.", "PBEsol+U DFPT permittivity and Born charges with their ground state (48 atoms, 16 k-points, 16-point k-mesh for the field's response in a reduced basis, spin-polarised): 13 min on 32 vCPUs (AMD EPYC).", "phonopy, phonon spectrum and thermal properties from given force constants (48 atoms): 8 s on 4 vCPUs (AMD EPYC).", "phonopy, phonon density of states from given force constants (48 atoms): 3 s on 4 vCPUs (AMD EPYC).", "phonopy, phonon dispersion from given force constants (48 atoms): 2 s on 4 vCPUs (AMD EPYC).", "Together these used 2108 vCPU-hours."]}}